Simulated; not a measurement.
{"material": "amorphous Ge₂₂Se₇₈", "family": "infrared chalcogenide glasses", "design": {"base": "Se", "second": "Ge", "second_percent": 22, "third": null, "third_percent": 0, "fourth": null, "fourth_percent": 0}, "nominal_atomic_percent": {"Ge": 22.0, "Se": 78.0}, "method": "One cell of this glass, which learned potentials quenched from the melt and DFT then relaxed. One cell's values scatter about the glass's. The melts were cooled under a load, which was chosen to bring six trial glasses near their measured densities. So fast a quench leaves more disorder than a real glass has, and the composition may really crystallise or unmix. VASP then calculated the cells in r²SCAN+rVV10 at one k-point, without spin. A cell counts as relaxed if no force is over 0.15 eV/Å. A learned potential proposes how the ions follow a strain or a field, and directions in which it slides are pinned. That can leave one cell's modulus a fifth too high. The moduli are Voigt's averages, an upper bound. Neighbours are counted within 0.4 Å of the sum of their covalent radii but not across four-membered rings, and their means are over the atoms. The mean bond length averages each kind of bond's median. The formation energy is from the elements' crystals and molecules, whose runs had their own cutoff and k-meshes, with no correction. The electrons' responses are plain r²SCAN's. The spectrum is of independent electrons on a finer mesh, with the empty bands raised by HSE06's shift. Tauc's line is fitted where α is 100,000 to 400,000 per cm. The index is at 1550 nm, from that spectrum alone. The index leaves out the defects' absorption, below the Tauc gap or under 0.25 eV in r²SCAN. A nearly gapless cell's index can be a fifth from the others'.", "check_against_measurements": {"summary": "Against measurements on chalcogenide films and glasses, this method's mean error, and its root-mean-square error in a change, were: density 3% low and 4% (32 cases, and 1 with no value); Young's modulus 14% low and 20% (32 cases); index 7% high and 11% (18 cases); dielectric constant κ 4% high and 24% (8 cases, and 2 with no value); Tauc gap 22% low and 29% (27 cases). Over amorphous materials of all sorts, they were 1% high and 2% for 50 bond lengths, and 1% high and 13% for 53 coordination numbers. Between like materials the Tauc gap did no better than predicting no change. There were too few cases to judge dielectric constant κ. No formation energy or thermal conductivity was compared.", "properties": {"density": {"bar": "met", "least_change_taken_as_resolved": "10%"}, "Young's modulus": {"bar": "missed, with an error in a change of 20%, against a bar of 13% and 44% for predicting no change", "least_change_taken_as_resolved": "22%"}, "refractive index": {"bar": "missed, with an error in a change of 11%, against a bar of 3.5% and 22% for predicting no change", "least_change_taken_as_resolved": "13%"}, "mean bond length": {"bar": "missed, with an error in a change of 2.7% among films, against a bar of 2% and 22% for predicting no change", "least_change_taken_as_resolved": "4%"}, "mean coordination number": {"bar": "missed, with an error in a change of 13% (15% among films), against a bar of 10% and 69% for predicting no change", "least_change_taken_as_resolved": "17%"}}, "failed": {"Tauc gap, between like materials": "an error in a change of 29%, against a bar of 9% and 24% for predicting no change"}}, "atoms_in_the_cell": {"Ge": 22, "Se": 78}, "density_g_per_cm3": 4.144, "youngs_modulus_gpa": 11.099, "mean_coordination": 2.44, "mean_bond_length_angstrom": 2.375, "formation_energy_ev_per_atom": -0.116, "static_dielectric_constant": 7.253, "refractive_index": 2.419, "tauc_gap_ev": 1.855, "bulk_modulus_gpa": 9.802, "shear_modulus_gpa": 4.232, "electronic_dielectric_constant": 5.829, "hse06_gap_between_levels_at_gamma_ev": 2.024, "failures": [], "structure_from_the_learned_potential": {"cubic_cell_side_angstrom": 14.65, "positions_angstrom": {"Ge": [[0.555, 1.754, 13.772], [6.808, 1.116, 8.126], [2.07, 6.737, 8.608], [8.934, 9.922, 13.457], [9.751, 7.252, 10.644], [10.91, 7.639, 6.243], [0.283, 12.568, 7.385], [12.969, 14.287, 9.27], [6.665, 11.393, 1.06], [13.437, 2.433, 10.967], [14.286, 8.438, 14.159], [1.224, 2.458, 2.462], [6.154, 12.499, 8.449], [2.157, 6.258, 5.187], [7.561, 8.511, 5.396], [6.377, 3.214, 10.269], [7.713, 2.618, 13.462], [13.754, 10.322, 1.825], [0.895, 7.042, 11.884], [0.589, 12.039, 4.483], [14.574, 13.749, 1.428], [5.277, 9.255, 2.823]], "Se": [[12.273, 0.415, 11.366], [10.932, 5.625, 9.344], [8.845, 0.247, 9.084], [9.105, 0.68, 13.868], [5.005, 4.264, 11.933], [11.707, 3.55, 4.672], [9.962, 14.153, 6.185], [13.86, 13.65, 5.546], [0.677, 14.037, 9.172], [9.98, 3.388, 6.275], [3.853, 12.436, 9.191], [9.929, 0.888, 1.367], [3.923, 13.377, 11.304], [10.322, 9.55, 10.18], [12.391, 8.621, 0.911], [4.655, 1.2, 3.029], [2.769, 1.955, 4.222], [0.535, 14.025, 13.826], [12.583, 4.042, 12.451], [10.949, 10.354, 12.274], [11.819, 12.264, 8.772], [5.466, 9.429, 0.454], [0.494, 5.658, 10.015], [1.059, 10.039, 0.521], [6.384, 8.057, 11.722], [10.779, 13.493, 4.029], [9.009, 11.344, 0.684], [3.1, 9.262, 3.738], [4.291, 5.625, 6.014], [10.528, 4.006, 2.763], [2.236, 7.187, 3.004], [8.843, 1.494, 5.548], [1.097, 2.223, 11.546], [13.991, 8.81, 11.846], [10.073, 6.383, 2.944], [8.517, 3.15, 11.306], [5.707, 9.227, 6.702], [2.358, 2.573, 0.412], [6.039, 4.418, 1.576], [7.106, 10.368, 8.212], [13.617, 10.806, 8.318], [0.146, 4.55, 2.909], [13.868, 1.128, 2.424], [8.052, 4.37, 0.416], [7.015, 10.281, 12.015], [10.338, 6.628, 12.877], [3.769, 13.214, 14.433], [8.81, 7.688, 14.282], [7.003, 3.514, 7.948], [1.254, 7.862, 6.703], [13.502, 3.003, 8.658], [0.611, 6.259, 14.095], [6.235, 2.881, 3.355], [7.759, 13.105, 10.138], [5.185, 1.213, 9.846], [3.056, 8.595, 9.684], [12.372, 6.864, 7.976], [6.13, 11.409, 3.385], [2.15, 11.691, 6.254], [5.337, 2.334, 13.239], [9.115, 10.19, 4.708], [10.707, 9.999, 6.425], [8.711, 6.794, 6.571], [0.529, 4.507, 5.222], [6.596, 7.421, 3.525], [1.773, 12.807, 2.592], [11.884, 7.216, 4.077], [12.18, 1.273, 7.715], [12.642, 12.382, 1.395], [3.358, 11.61, 12.812], [3.301, 4.805, 7.979], [7.479, 7.095, 9.886], [6.117, 13.343, 14.499], [8.836, 13.932, 2.796], [3.177, 7.674, 11.832], [14.081, 9.996, 4.134], [6.116, 14.065, 6.621], [13.073, 2.72, 14.383]]}}, "structure_relaxed_by_dft": {"cubic_cell_side_angstrom": 14.595, "positions_angstrom": {"Ge": [[0.507, 1.702, 13.731], [6.783, 1.278, 8.079], [2.166, 6.736, 8.526], [8.928, 9.909, 13.439], [9.61, 7.182, 10.626], [10.741, 7.555, 6.222], [0.262, 12.486, 7.356], [12.913, 14.177, 9.273], [6.653, 11.481, 1.074], [13.315, 2.4, 10.951], [14.183, 8.337, 14.047], [1.29, 2.34, 2.484], [6.075, 12.609, 8.341], [2.299, 6.258, 5.131], [7.435, 8.524, 5.395], [6.39, 3.401, 10.199], [7.712, 2.692, 13.395], [13.69, 10.182, 1.828], [0.9, 7.003, 11.758], [0.59, 11.922, 4.459], [14.495, 13.627, 1.423], [5.249, 9.296, 2.786]], "Se": [[12.196, 0.364, 11.374], [10.817, 5.512, 9.375], [8.799, 0.31, 9.002], [9.006, 0.66, 13.753], [5.042, 4.493, 11.867], [11.918, 3.615, 4.78], [9.872, 14.138, 6.158], [13.748, 13.513, 5.497], [0.673, 13.966, 9.147], [10.144, 3.429, 6.36], [3.777, 12.513, 9.087], [9.846, 0.866, 1.292], [3.903, 13.398, 11.227], [10.263, 9.446, 10.157], [12.299, 8.512, 0.877], [4.585, 0.861, 2.8], [2.848, 1.697, 4.172], [0.464, 13.912, 13.753], [12.484, 4.012, 12.448], [10.971, 10.213, 12.252], [11.748, 12.163, 8.735], [5.423, 9.541, 0.421], [0.585, 5.59, 9.888], [1.01, 9.963, 0.451], [6.34, 8.1, 11.774], [10.603, 13.415, 3.977], [8.996, 11.416, 0.67], [3.061, 9.265, 3.676], [4.463, 5.681, 5.939], [10.772, 3.835, 2.816], [2.267, 7.167, 2.932], [8.935, 1.621, 5.525], [1.045, 2.197, 11.511], [13.855, 8.706, 11.728], [9.968, 6.122, 2.929], [8.538, 3.262, 11.25], [5.586, 9.25, 6.718], [2.376, 2.444, 0.398], [6.218, 4.19, 1.83], [7.022, 10.464, 8.147], [13.562, 10.719, 8.315], [0.258, 4.441, 3.013], [13.832, 1.076, 2.439], [8.169, 4.262, 0.566], [7.065, 10.302, 11.953], [10.15, 6.554, 12.863], [3.687, 13.229, 14.381], [8.733, 7.729, 14.333], [7.067, 3.657, 7.877], [1.353, 7.874, 6.629], [13.396, 2.971, 8.644], [0.595, 6.171, 13.961], [6.345, 2.317, 3.276], [7.607, 13.21, 10.105], [5.162, 1.405, 9.797], [3.114, 8.604, 9.633], [12.2, 6.783, 7.975], [6.117, 11.428, 3.41], [2.163, 11.632, 6.241], [5.316, 2.539, 13.156], [8.986, 10.237, 4.783], [10.61, 9.913, 6.451], [8.541, 6.726, 6.504], [0.802, 4.4, 5.297], [6.561, 7.446, 3.459], [1.767, 12.647, 2.532], [11.648, 7.25, 4.001], [12.096, 1.206, 7.727], [12.563, 12.255, 1.485], [3.429, 11.603, 12.752], [3.434, 4.825, 7.883], [7.322, 7.162, 9.854], [6.046, 13.473, 14.544], [8.652, 13.975, 2.786], [3.157, 7.728, 11.809], [14.086, 9.824, 4.128], [6.041, 14.212, 6.53], [12.988, 2.679, 14.38]]}}, "run_times": ["melt and quench on a learned NEP in LAMMPS, and an anneal on PET-MAD-S 1.6, 6 runs (100 atoms): 655 to 1,110 s each on 4 vCPUs (AMD EPYC, Intel Xeon).", "r²SCAN+rVV10 relaxation in VASP, 6 runs (100 atoms): 579 to 5,581 s each on 16 vCPUs (AMD EPYC, Intel Xeon).", "r²SCAN response to a field in VASP, 4 runs (100 atoms): 1,027 to 1,499 s each on 16 vCPUs (AMD EPYC, Intel Xeon).", "r²SCAN+rVV10 force constants in VASP, 4 runs (100 atoms): 448 to 564 s each on 16 vCPUs (Intel Xeon).", "r²SCAN+rVV10 elastic constants in VASP, 5 runs (100 atoms): 646 to 881 s each on 16 vCPUs (AMD EPYC, Intel Xeon).", "HSE06 levels in VASP, 4 runs (100 atoms): 151 to 216 s each on 16 vCPUs (AMD EPYC, Intel Xeon).", "r²SCAN optical spectrum in VASP, 4 runs (100 atoms): 406 to 620 s each on 16 vCPUs (AMD EPYC, Intel Xeon)."]}